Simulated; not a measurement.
{"step": "RuCl2(CO)3* → RuCl(CO)3* + Cl*", "covered_by": "O*, 8 in the cell, or 7.9 a nm²", "face": "Ru(0001)", "about": "Part of a network of reactions for the thermal atomic layer deposition of Ru on itself. The slab was cut from the crystal at rev-vdW-DF2's lattice (a = 2.711, c = 4.276 Å), and is 6.4 Å thick, with its lowest 50% of atoms held. In rev-vdW-DF2's tests of this slab with Cl, CO and an adatom, a finer k-mesh than the energies' moved an energy of adsorption by up to 0.01 eV (0.5%), a wider cell (where the site was the same) by 0.01 eV (0.6%), and more held layers by 0.07 eV (3.3%), where the percentages are of those energies' mean size.", "method": "Plane-wave PAW DFT in our DFT code. rev-vdW-DF2 made the structures and vibrations, from starts that learned potentials proposed, and r²SCAN+rVV10, optB88-vdW and RPBE are single points on those structures. optB88-vdW is close kin to rev-vdW-DF2, so their agreement shows little. RPBE has no dispersion, so it binds large fragments too weakly, to the slab and to each other. A star marks what is adsorbed. Energies are electronic, with no zero-point energy unless they say so. PET-MAD ran with D3 dispersion. The slab is Ru64, with its lowest 32 atoms held, in a cell of 1.02 nm² by 25 Å, with a dipole correction. Its k-mesh is 2×2 shifted for structures and 3×3 shifted for energies, which are extrapolated from a Gaussian smearing of 0.2 eV. Each energy had a search for lower electronic states. rev-vdW-DF2's also tested for a magnet, and the other methods have spin only where it found one. In a bond or a structure the slab's atoms are marked (s) and the layer's (l), and z is from the slab's highest atom under the layer alone. Atoms count as bonded within 1.22 times the sum of their covalent radii plus 0.1 Å, and hollows of different stacking aren't told apart. Wavenumbers are with the slab held still, so by the reduced mass the stretch of a bond to one of its atoms is too low, by up to about half where that atom is much the lighter. The layer is held still too, so the stretch of a heavy atom's bond to one of its light atoms can be several times too low. The layer's copies are spectators, and whatever the equation names is added to them. Every structure has that same count, which stay whole on the slab but are arranged anew, and its energy is taken against the layer alone, as its own search arranged it, which needn't be the lowest way. What is added can squeeze the spectators into the rest of a small cell, which can cost more than on a wide face at this coverage. Only a metal atom that is added, bare or in a complex, may bond to spectators, and not if one of its ligands is their like. Any other bond to one counts as another species, and so as another step. Whether such a layer would form, or last at a process's temperature, isn't tested here. Each reactant and product is at its lowest found, in a cell of its own with the whole layer. But RuCl2(CO)3* was sought by landing the free molecule, so a lower form may lie behind a barrier. A path may pass through such a form, and the values still count from the given one.", "the_layer_alone_in_rev-vdW-DF2": {"copies_by_their_bonds": {"O to 3 Ru": 8}}, "search": "The learned potential PET-MAD began 18 scans and 40 guesses with the bonds half made, tried tops in 80 further arrangements of the spectators, and refined the lowest. DFT tried 3 of its lowest paths, and a lower one may exist. Moves between sites, of the spectators too, are taken to be faster than the step.", "known_errors": ["Against 15 barriers of small molecules on Ru, Rh, Ir and NiAl, derived from measurements (three are those of functionals that match molecular beams, one of them RPBE), the mean absolute error was 0.41 eV (46% of the mean size) in rev-vdW-DF2, 0.50 (55%) in r²SCAN+rVV10, 0.35 (39%) in optB88-vdW and 0.16 (18%) in RPBE. On average rev-vdW-DF2 put the 7 from the gas 0.56 eV (77%) too low, the 5 splittings on the surface 0.29 eV (31%) too low and the 3 recombinations 0.28 eV (22%) too high. In rev-vdW-DF2, 29 differences between them of over 0.2 eV (0.87 on average) were 58% off, and 86% had the right sign. So rev-vdW-DF2 missed our pass mark (0.2 eV and 25%, with differences under 50% off and 85% right in sign). RPBE met it. Trends between faces are barely tested. No measured case had a halogen, a precursor or a large ligand, or was on Mo or a silicide.", "In all 26 whole reactions that were checked against tabulated enthalpies (of metal halides, carbonyls and RuO₄), all four methods put the way from the gaseous precursor to the film too far uphill, by a mean 1.6 to 1.9 eV a molecule (47% to 57% of the mean size). Their spread doesn't show this error, and how it's shared among the steps is unknown.", "That check is of clean faces. Among spectators only two values were checked, water's binding among O on Ru and CO's barrier to burning among O on Rh (with 0.44 of a layer, against the measured 0.5), and the mean absolute error was 0.18 eV (20% of the mean size) in rev-vdW-DF2, 0.33 (37%) in r²SCAN+rVV10, 0.18 (21%) in optB88-vdW and 0.27 (30%) in RPBE. These are too few for a pass.", "A lower arrangement may exist. A fragment that is no step's reactant has seldom had such a start.", "Of 161 random states and tops on covered faces, a search twice as long from another seed found one lower by over 0.1 eV for 29 (18%), by 1.12 eV at most, and only a higher one for 25. It found one for 1 of the 2 that had none.", "In 14 random cases with no spin in the narrower cells, VASP's r²SCAN+rVV10 gave the saddles' heights over their two ends within 0.008 eV of this program's on average (1.0% of their mean size), and 0.04 eV at worst."], "outcome": "The top is a saddle that was converged on DFT's forces, with a negative curvature along its mode. DFT relaxations from its two sides gave the structures before and after it. Those could stop at 0.05 eV/Å, so either may be a shelf and no true minimum.", "top_above_the_reactants_eV": {"covered": {"rev-vdW-DF2": 0.74, "r²SCAN+rVV10": 0.82, "optB88-vdW": 0.66, "RPBE": 0.54, "range": "0.28 eV, 41% of their mean size (0.16 eV without RPBE)"}, "clean": {"rev-vdW-DF2": 0.03, "r²SCAN+rVV10": 0.02, "optB88-vdW": 0.03, "RPBE": 0.01}}, "top_above_the_free_molecule_eV": {"covered": {"rev-vdW-DF2": -2.12, "r²SCAN+rVV10": -2.57, "optB88-vdW": -2.09, "RPBE": 0.2, "range": "2.77 eV, 159% of their mean size (0.48 eV without RPBE)", "signs": "differ, but only by RPBE's"}, "clean": {"rev-vdW-DF2": -4.81, "r²SCAN+rVV10": -5.35, "optB88-vdW": -4.71, "RPBE": -2.68}}, "rise_of_the_top_from_the_clean_face_eV": {"rev-vdW-DF2": 2.68, "r²SCAN+rVV10": 2.78, "optB88-vdW": 2.62, "RPBE": 2.88, "range": "0.26 eV, 9% of their mean size (0.16 eV without RPBE)", "signs": "agree"}, "entrance": "PET-MAD pressed the molecule through the layer onto the slab and lifted it off in several ways, and DFT relaxed only the highest point of the lowest one or two, with the height of its centre held and springs that keep its bonds from stretching far, which can raise it. A point whose layer then moved by over 0.8 Å is passed over, so the easiest way in may be lower. It lay 3.9 Å from the slab, and at -0.34 eV against the free molecule in rev-vdW-DF2. So no clear barrier over the gas was seen, but the potential may hide one further in.", "rates": {"about": "By transition-state theory, at kT/h over the highest in free energy of the top and the two sides, with no tunnelling, diffusion or count of equivalent paths. Where two fragments meet, a constant is per site, and is to be multiplied by both coverages. The adsorbate's atoms vibrate harmonically on a rigid slab, with imaginary modes and those under 50 cm⁻¹ raised to that, which understates the entropy of what is loosely bound. They leave out the layer's own vibrations and the entropy of its arrangements. The products apart have no energy here, so no rise to them is counted.", "°C": [200, 300, 400], "forward": {"rev-vdW-DF2_zero_point_change_to_the_top_eV": 0.01, "rev-vdW-DF2_prefactor_over_the_top_at_300_°C_per_s": "2.4e+12", "log10_rate_constant_per_s": {"rev-vdW-DF2": [4.4, 5.8, 6.8], "r²SCAN+rVV10": [3.5, 5.1, 6.1], "optB88-vdW": [5.2, 6.5, 7.3], "RPBE": [6.5, 7.6, 8.3], "range": [3.0, 2.5, 2.2], "range_without_RPBE": [1.7, 1.4, 1.2]}}, "from_the_gas": {"about": "Of an ideal gas that is trapped at every collision, and then either leaves or takes this step, on 15 sites a nm². It assumes a free way to where the path begins, which may be a ready hole in the layer, so the real chance may be orders of magnitude lower.", "collisions_per_site_and_s_at_10_Pa": [5000.0, 4600.0, 4200.0], "log10_chance_per_collision_if_the_way_in_is_free": {"rev-vdW-DF2": [0.0, 0.0, 0.0], "r²SCAN+rVV10": [0.0, 0.0, 0.0], "optB88-vdW": [0.0, 0.0, 0.0], "RPBE": [-9.1, -8.6, -8.2], "range": [9.1, 8.6, 8.2], "range_without_RPBE": [0.0, 0.0, 0.0]}}}, "in_rev-vdW-DF2": {"apart": {"RuCl2(CO)3*": "Ru to 3 Ru; C to 1 Ru (×2); Cl to 2 Ru (×2)"}, "along_the_path": {"before": {"eV_against_the_top_on_the_structures_mesh": -0.42, "parting_Ru1–Cl8_Å": 2.56, "bonded": "Ru to 3 Ru; C to 1 Ru; Cl to 1 Ru; Cl to 2 Ru"}, "top": {"eV_against_the_top_on_the_structures_mesh": 0.0, "parting_Ru1–Cl8_Å": 3.39, "bonded": "Ru to 3 Ru; C to 1 Ru; Cl to 1 Ru (×2)"}, "after": {"eV_against_the_top_on_the_structures_mesh": -0.15, "parting_Ru1–Cl8_Å": 4.11, "bonded": "Ru to 3 Ru; C to 1 Ru; Cl to 1 Ru (×2)"}}, "at_the_top": {"bonds_to_the_slab_Å": {"Ru1–Ru(s)": [2.58, 2.83, 3.09], "C6–Ru(s)": [2.04], "Cl8–Ru(s)": [2.32], "Cl9–Ru(s)": [2.42]}, "own_bonds_Å": {"Ru1–C2": 1.87, "C2–O3": 1.15, "Ru1–C4": 1.94, "C4–O5": 1.15, "Ru1–C6": 2.08, "C6–O7": 1.17, "Ru1–Cl9": 2.43}, "bader_charge_e": -0.62, "bader_charges_e": {"Ru1": 0.64, "C2": 0.92, "O3": -1.07, "C4": 1.01, "O5": -1.06, "C6": 0.79, "O7": -1.04, "Cl8": -0.41, "Cl9": -0.41}, "work_function_eV": {"the_layer_alone": 6.06, "with_it": 6.1}, "wavenumbers_cm-1": "38i 53 60 77 80 91 113 114 133 136 153 213 239 270 277 306 344 388 406 429 436 481 505 557 1840 1980 2044", "to_the_nearest_spectators_Å": ["O7–O(l) 2.67", "O3–O(l) 2.78", "Cl9–O(l) 2.98"], "structure_Å": "Ru1 0.00 0.00 2.24; C2 -1.32 1.23 2.75; O3 -2.05 1.94 3.30; C4 0.87 0.72 3.81; O5 1.25 1.11 4.82; C6 -1.40 -1.53 2.04; O7 -1.87 -2.12 2.94; Cl8 3.17 1.20 2.21; Cl9 1.56 -1.86 2.29; Ru(s) -1.18 -1.31 0.03; Ru(s) 1.55 -1.34 -0.07; Ru(s) 0.19 1.05 -0.11; Ru(s) 2.92 1.04 -0.09; O(l) -3.81 -2.85 1.25; O(l) -3.82 1.74 1.17; O(l) 4.18 -2.82 1.24"}}, "doubts": ["Some of these results are doubtful; see the notes after them."], "notes_on_the_results": {"doubts": ["In rev-vdW-DF2 1 of 5 starts of RuCl2(CO)3* on the clean face didn't stay as they were. The lowest of those became RuCl(CO)3* + Cl*, 0.22 eV below the given state, which may be short-lived.", "On PET-MAD 61 of 112 starts of RuCl2(CO)3* on the clean face broke up, so it may split as it lands. Its state is only the lowest that stayed whole."]}, "run_times": ["a search for a fragment's layers with the learned potential PET-MAD (82 atoms): 707 s on 16 vCPUs (AMD EPYC).", "anneals by molecular dynamics, and relaxations with a learned potential, and not DFT (72 atoms): 100 s on one shared H100.", "relaxations with a learned potential, and not DFT (72 atoms): 1 s on one shared H100.", "rev-vdW-DF2 relaxation of a slab in our DFT code, 4 runs (72 atoms): 32 to 37 s each on 16 vCPUs (AMD EPYC).", "rev-vdW-DF2 single point on a slab in our DFT code, with a search for lower electronic states, 4 runs (72 to 81 atoms): 24 to 500 s each on 16 vCPUs (AMD EPYC).", "a search for a fragment's poses with the learned potential PET-MAD (73 atoms): 841 s on 16 vCPUs (AMD EPYC).", "a search for a step's saddles with the learned potential PET-MAD, 2 runs (73 to 81 atoms): 535 to 1,477 s each on 16 vCPUs (AMD EPYC, Intel Xeon).", "a search for a fragment's poses among spectators with the learned potential PET-MAD (81 atoms): 772 s on 16 vCPUs (AMD EPYC).", "rev-vdW-DF2 search for a saddle and its ends in our DFT code, with the learned potential PET-MAD choosing the steps (81 atoms): 1,248 s on 16 vCPUs (AMD EPYC).", "r²SCAN+rVV10 single point on a slab in our DFT code, with a search for lower electronic states, 2 runs (72 to 81 atoms): 116 to 355 s each on 16 vCPUs (AMD EPYC, Intel Xeon).", "optB88-vdW single point on a slab in our DFT code, with a search for lower electronic states, 2 runs (72 to 81 atoms): 36 to 164 s each on 16 vCPUs (AMD EPYC, Intel Xeon).", "RPBE single point on a slab in our DFT code, with a search for lower electronic states, 2 runs (72 to 81 atoms): 41 to 45 s each on 16 vCPUs (AMD EPYC).", "rev-vdW-DF2 force constants of an adsorbate by finite differences in our DFT code, 2 runs (81 atoms): 588 to 689 s each on 16 vCPUs (AMD EPYC, Intel Xeon)."]}